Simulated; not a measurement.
{"formula": "GeSi64", "space_group": "P-43m", "property": "lattice thermal conductivity", "of": {"temperature_K": 600}, "method": {"name": "the phonons' Boltzmann equation with three-phonon, four-phonon and isotope scattering but none by electrons, and wave-like tunnelling between branches, on forces from r²SCAN", "program": "The DFT code, phono3py 4.13 and FourPhonon 1.3, with our own scripts for the force constants", "known_error": "In our test on six metals, against the lattice's part in published calculations that have the electrons' scattering, three came within 15% and three were about 2 to 4 times too high, and four carbides and nitrides that we checked for their high values were 4 to 9 times too high."}, "notes": ["The conductivity is a mean over directions, for the perfect lattice as it is at 0 K, whether or not that survives to this temperature.", "The force constants were fitted to the forces in 22 randomly displaced supercells, without the long-range forces of Born charges, which need a gap.", "In r²SCAN the crystal has no gap, or one of under 0.1 eV. Heat that electrons carry, which is most of a good metal's, is left out, and so is their scattering of phonons. In our test, InAs, InSb and black phosphorus, whose calculated gaps are under 0.1 eV, came within 13% of their measured conductivities. Cu, TiC and θ-TaN came within 15% of the lattice's part in published calculations that have that scattering, but W was 4 times as high. Al was about 2 to 3.5 times as high as published even without it. TiN, HfN, TaC and NbC, which were checked for their high values, were 4 to 9 times as high as published lattice parts.", "The strongest bonds set the cubic forces' share, which says little of a loosely held atom.", "The carriers' medians are weighted by the heat that each mode carries, and that of the free path needn't be the product of the other two. These medians follow whichever modes still carry the heat, so more scattering can raise them.", "Branches are counted from the lowest at each wavevector.", "The phonons' mesh has 125 wavevectors, and a listed mode's share of the heat is that of all its equivalent wavevectors together. The modes nearest Γ also stand for the longer waves that the mesh misses, so their shares, and those of the lowest frequencies, depend on the mesh.", "Tunnelling between branches is in the conductivity, and is left out of the shares of the heat and of the medians.", "This cell is nearly made up of copies of a smaller one, whose branches it folds together, so tunnelling's share isn't settled. In our test, on structures that a learned potential relaxed and with its forces, practically pure MgO, Si and AlN in cells of 16 to 64 atoms got 11 to 25% less conductivity than in their own cells, and up to 22% of it counted as tunnelling, against under 1%.", "An element's sites are numbered in the order in which the structure lists them.", "The heat capacity and the diffusivity too are the vibrations' alone.", "The supercells' electrons are smeared by 0.2 eV, which weakens any anomaly that comes from the Fermi surface.", "Wavevectors q are in the reciprocal axes of the conventional cell."], "values": {"conductivity_W_per_m_K": 6.1, "isotopically_pure_conductivity_W_per_m_K": 6.1, "conductivity_in_100_nm_grains_W_per_m_K": 5.2, "frequency_below_which_heat_is_carried_in_100_nm_grains_cm-1": {"50%": 151, "90%": 299}, "percent_of_heat_by_the_lowest_three_branches_in_100_nm_grains": 14, "lattice_thermal_diffusivity_mm2_per_s": 3.1, "isochoric_heat_capacity_MJ_per_m3_K": 1.95, "heat_carriers": {"median_free_path_nm": 12, "median_speed_km_per_s": 3.0, "median_lifetime_ps": 4.0, "percent_of_heat_capacity_that_carries_half_the_heat": 2.6}, "frequency_below_which_heat_is_carried_cm-1": {"50%": 125, "90%": 270}, "percent_of_heat_by_frequency_cm-1": {"0 to 50": 25, "50 to 100": 9, "100 to 150": 24, "150 to 200": 24, "200 to 250": 5, "250 to 300": 5, "300 to 350": 3, "over 350": 5}, "percent_of_heat_by_branch": {"1": 9, "2": 5, "3": 11, "4": 0, "5": 2, "6": 4, "7 to 195": 68}, "modes_that_carry_the_most_heat": [{"branch": 3, "at": "q = (1/5, 0, 0)", "equivalent_wavevectors": 6, "frequency_cm-1": 47, "speed_km_per_s": 7.5, "lifetime_ps": 27, "percent_of_heat": 10.9}, {"branch": 1, "at": "q = (1/5, 1/5, 0)", "equivalent_wavevectors": 12, "frequency_cm-1": 35, "speed_km_per_s": 3.9, "lifetime_ps": 29, "percent_of_heat": 5.6}, {"branch": 8, "at": "q = (2/5, 1/5, 0)", "equivalent_wavevectors": 24, "frequency_cm-1": 112, "speed_km_per_s": 6.8, "lifetime_ps": 4.6, "percent_of_heat": 4.1}, {"branch": 1, "at": "q = (1/5, 0, 0)", "equivalent_wavevectors": 6, "frequency_cm-1": 31, "speed_km_per_s": 4.8, "lifetime_ps": 16, "percent_of_heat": 2.7}, {"branch": 2, "at": "q = (1/5, 0, 0)", "equivalent_wavevectors": 6, "frequency_cm-1": 31, "speed_km_per_s": 4.8, "lifetime_ps": 16, "percent_of_heat": 2.7}, {"branch": 15, "at": "q = (2/5, 1/5, 1/5)", "equivalent_wavevectors": 24, "frequency_cm-1": 125, "speed_km_per_s": 6.5, "lifetime_ps": 3.4, "percent_of_heat": 2.6}, {"branch": 2, "at": "q = (1/5, 1/5, 0)", "equivalent_wavevectors": 12, "frequency_cm-1": 43, "speed_km_per_s": 4.5, "lifetime_ps": 7.0, "percent_of_heat": 1.8}, {"branch": 6, "at": "q = (1/5, 1/5, 1/5)", "equivalent_wavevectors": 8, "frequency_cm-1": 94, "speed_km_per_s": 7.4, "lifetime_ps": 3.3, "percent_of_heat": 1.4}], "heat_capacity_weighted_anharmonic_linewidth_percent_of_frequency": 1.7, "cubic_forces_at_classical_thermal_displacements_percent_of_harmonic": 22, "four_phonon_percent_of_heat_carrying_phonons_scattering": 11, "tunnelling_percent_of_conductivity": null}, "structure": {"cell": {"a": 10.92}, "sites": [["Ge", "1a", 0, 0, 0], ["Si", "4e", 0.1324, 0.1324, 0.1324], ["Si", "4e", 0.2563, 0.2563, 0.2563], ["Si", "4e", 0.6249, 0.6249, 0.6249], ["Si", "4e", 0.7496, 0.7496, 0.7496], ["Si", "6f", 0.2546, 0, 0], ["Si", "6g", 0.2504, 0.5, 0.5], ["Si", "12h", 0.2504, 0.5, 0], ["Si", "12i", 0.1264, 0.1264, 0.6239], ["Si", "12i", 0.3765, 0.3765, 0.1245]], "relaxed_in": "r²SCAN", "starting_structure": "a calculated one from the Open Quantum Materials Database"}, "ground_state": {"method": "r²SCAN", "program": "dft", "energy_above_hull_meV_per_atom": 70, "magnetic_order": "none"}, "notes_on_the_results": {"notes": ["The conductivity would be 9% higher without four-phonon scattering, and unchanged in the relaxation-time approximation.", "Our own correction for the longest sound waves, which phono3py's mesh samples poorly, gives 7% of the conductivity.", "The grains' walls are taken to scatter every phonon. The conductivity in grains includes 2.2 W/(m K) of tunnelling, which was calculated again with the walls' scattering added to the modes' widths.", "Tunnelling isn't calculated again for the mean values without four-phonon scattering and with one isotope of each element, but is held at 2.2 W/(m K).", "By the fitted force constants, the lowest optical mode at Γ is 73 cm⁻¹, with 71% of its kinetic energy on Ge and 29% on Si (10% on Si1); and the lowest mode of the waves that double the cell, at X, is 60 cm⁻¹, moving the atoms mostly across the wavevector, with 53% of its kinetic energy on Ge and 47% on Si (11% on Si1). A mode can be low because its atoms are heavy, so these shares needn't show which atom is held most loosely.", "A separate calculation of its harmonic spectrum, by frozen waves, found no imaginary mode at its own wavevectors.", "The remaining notes are on the crystal's structure and ground state.", "The ground state's Fermi level lies about 0.3 eV above a gap of about 0.8 eV, with 2 electrons between them for every 65 atoms."]}, "run_times": {"this_property": ["Drawing of randomly displaced supercells: 5 s on 4 vCPUs (Intel Xeon).", "r²SCAN single point, 26 runs: from 53 s (195 atoms, 6 k-points) to 6.0 min (325 atoms, 12 k-points) on 16 vCPUs (AMD EPYC), summing to 58 min.", "phono3py and FourPhonon, phonon Boltzmann transport with three-phonon scattering and randomly sampled four-phonon processes, after a fit of force constants to given forces (65 atoms, 125 three-phonon q-points): 6.4 min on 16 vCPUs (AMD EPYC).", "Together these used 17 vCPU-hours."]}}